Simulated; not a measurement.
{"formula": "Y2MgGa3", "space_group": "Fmmm", "property": "Bader charges", "method": {"name": "r²SCAN, with Bader's analysis of the density", "program": "our DFT code", "known_error": "In our tests on over 100 crystals, our DFT code's and VASP's mean charges of an element differed by 0.01 e in the median, and by about 0.3 e at most, in perchlorates, where our DFT code's match a calculation with all the electrons."}, "notes": ["Sites are numbered by element in the order of the structure's list, and are given only where an element's atoms differ by 0.05 e or more.", "A Bader charge is not an oxidation state: in a salt it's usually smaller, and in an alloy it also counts how the atoms share the space.", "Our own script averages the atoms' charges, and gives any maximum of the density on a bond between two like atoms of a non-metal or metalloid to those atoms.", "Electrons between the atoms, as in an electride, count as an atom's unless the density has a maximum there."], "structure": {"cell": {"a": 7.249, "b": 9.019, "c": 15.562}, "sites": [["Y", "8f", 0.25, 0.25, 0.25], ["Y", "8g", 0.2456, 0, 0], ["Mg", "8i", 0, 0, 0.3329], ["Ga", "8i", 0, 0, 0.1638], ["Ga", "16m", 0, 0.2462, 0.082]], "relaxed_in": "r²SCAN", "starting_structure": "a calculated one from the Alexandria database"}, "values": {"mean_charges_e": {"Y": 1.46, "Mg": 1.35, "Ga": -1.42}, "charges_of_unlike_sites_e": {"Y1": 1.42, "Y2": 1.5, "Ga1": -1.62, "Ga2": -1.33}, "mean_basin_volumes_Å3": {"Y": 17.6, "Mg": 7.8, "Ga": 28.1}}, "ground_state": {"method": "r²SCAN", "program": "our DFT code", "energy_above_hull_meV_per_atom": 83, "magnetic_order": "none"}, "run_times": {"this_property": ["Our DFT code, r²SCAN single point with Bader charges (12 atoms, 384 k-points): 17 s on 16 vCPUs (AMD EPYC)."]}}